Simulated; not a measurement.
{"formula": "Ba2Rh4BiSb3", "space_group": "P-4m2", "property": "Bader charges", "method": {"name": "r²SCAN, with Bader's analysis of the density", "program": "our DFT code", "known_error": "In our tests on over 100 crystals, our DFT code's and VASP's mean charges of an element differed by 0.01 e in the median, and by about 0.3 e at most, in perchlorates, where our DFT code's match a calculation with all the electrons."}, "notes": ["Sites are numbered by element in the order of the structure's list, and are given only where an element's atoms differ by 0.05 e or more.", "A Bader charge is not an oxidation state: in a salt it's usually smaller, and in an alloy it also counts how the atoms share the space.", "Our own script averages the atoms' charges, and gives any maximum of the density on a bond between two like atoms of a non-metal or metalloid to those atoms.", "Electrons between the atoms, as in an electride, count as an atom's unless the density has a maximum there.", "The values leave out spin–orbit coupling."], "structure": {"cell": {"a": 4.725, "c": 10.602}, "sites": [["Ba", "2g", 0, 0.5, 0.2468], ["Rh", "1a", 0, 0, 0], ["Rh", "1b", 0.5, 0.5, 0], ["Rh", "2g", 0, 0.5, 0.6274], ["Bi", "1c", 0.5, 0.5, 0.5], ["Sb", "1d", 0, 0, 0.5], ["Sb", "2g", 0, 0.5, 0.8806]], "relaxed_in": "r²SCAN", "starting_structure": "a calculated one from the Alexandria database"}, "values": {"mean_charges_e": {"Ba": 1.27, "Rh": -0.68, "Bi": 0.15, "Sb": 0.01}, "charges_of_unlike_sites_e": {"Rh1": -0.58, "Rh2": -0.58, "Rh3": -0.77}, "mean_basin_volumes_Å3": {"Ba": 25.1, "Rh": 22.1, "Bi": 24.5, "Sb": 24.5}}, "ground_state": {"method": "r²SCAN", "program": "our DFT code", "energy_above_hull_meV_per_atom": 40, "magnetic_order": "none"}, "run_times": {"this_property": ["Our DFT code, r²SCAN single point with Bader charges (10 atoms, 384 k-points): 47 s on 4 vCPUs (AMD EPYC)."]}}